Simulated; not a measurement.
{"formula": "La3ZnGaSe7", "space_group": "P6_3", "property": "point defect", "of": {"defect": "Ga vacancy"}, "method": {"name": "HSE06 supercell at one k-point, with the atoms held where r²SCAN+rVV10 left them after a search in PBEsol, and corrected for its size", "program": "VASP 6.6.1, with our DFT code for the band gap and the permittivities, and pydefect 0.10.1 for the correction", "known_error": "This sort of defect wasn't checked systematically, but donors' levels deeper than 0.1 eV were 0.3 eV from measured ones on average, and anion vacancies' 0.5 eV; it binds localised holes less deeply than our study in r²SCAN, by up to 2 eV in the widest gaps."}, "notes": ["Charges from +3 to −3 were calculated, in a supercell of 48 atoms whose images lie 10.6 Å apart. There, at one mean-value k-point, away from Γ, VASP relaxed 42 defect structures with PBEsol, and then, with r²SCAN+rVV10, the best at each charge that the defect held. A relaxation stops, often at its first step in the second functional, once it is predicted to gain under 4 meV more in the first or 8 meV in the second, and that gain is counted. One that runs out of steps may have up to 50 meV left. The size correction (after Kumagai and Oba) uses a static permittivity of 15.5 to 16.6 by axis.", "The remaining notes are on the crystal's structure and ground state.", "The gap in r²SCAN+rVV10 is typically 20 to 30% too narrow, by our tests."], "caution": "Some of these results are doubtful; see the notes after them.", "structure": {"cell": {"a": 10.616, "c": 6.366}, "sites": [["La", "6c", 0.1458, 0.3744, 0], ["Zn", "2a", 0, 0, 0.4359], ["Ga", "2b", "1/3", "2/3", 0.5872], ["Se", "2b", "1/3", "2/3", 0.2146], ["Se", "6c", 0.0934, 0.5736, 0.7328], ["Se", "6c", 0.1007, 0.2547, 0.4677]], "relaxed_in": "r²SCAN+rVV10", "starting_structure": "a guess, made by putting other elements into another crystal's structure, and relaxing or resizing it with learned potentials"}, "values": {"host_band_gap_eV": 2.45, "stable_charges": null, "transition_levels": [{"charges": "+1/-1", "above_valence_band_eV": null, "below_conduction_band_eV": null}, {"charges": "-1/-3", "above_valence_band_eV": 1.21, "below_conduction_band_eV": 1.25}]}, "ground_state": {"method": "r²SCAN+rVV10", "program": "our DFT code", "energy_above_hull_meV_per_atom": 0, "magnetic_order": "none"}, "notes_on_the_results": {"notes": ["VASP then ran HSE06 on five of the defect's structures and on the perfect cell, with the atoms held. Those are the states that were stable in r²SCAN or might become so, and the hybrid hasn't tested any other charge. The valence-band top is the perfect cell's highest level, moved by r²SCAN's step from its k-point to the true top, and the gap of 2.5 eV is HSE06's by our DFT code.", "As the Fermi level rises through the gap, the defect's charge seems to go from +1 to −1, then −3. (+1/−1) isn't settled: at a charge of 0, its hole might trap itself in so polar a crystal, and no distortion that would trap it was calculated. Whatever that state's energy, the charges +1 and −1 cross 0.74 eV above the valence-band top and 1.71 eV below the conduction-band bottom, so the acceptor level is at least that deep. The charge of +1 may not be stable at all, since the state at a charge of 0 may lie lower. (−1/−3) lies 1.21 eV above the valence-band top and 1.25 eV below the conduction-band bottom. It takes more than one electron at once (negative U), and there the charge −2 lies 0.18 eV higher.", "Counting from the valence-band top, the study from r²SCAN+rVV10's energies, in the same gap, has (+1/−1) unsettled at 0.66 eV; (−1/−2) unsettled at 0.93 eV; (−2/−3) at 1.14 eV. That study's energy at a charge of −2 isn't plain r²SCAN's, whose self-interaction tends to spread a carrier. The trapped hole's energy is taken from its orbital, as calculated in the same structure without that carrier.", "At a charge of −3, its 4 nearest Se (at first 2.37 to 2.41 Å away) move about 0.05 Å outwards. At a charge of −1, its 4 nearest Se (at first 2.37 to 2.41 Å away) move by up to 0.2 Å outwards and 0.7 Å inwards, and two Se have formed a bond of 2.40 Å. At a charge of +1, one Se atom nearby moves 2.7 Å, into the empty site, and then has 3 Se at 2.51 to 2.61 Å.", "With self-interaction taken out, the study in r²SCAN traps a hole 1.14 eV from the valence-band top, at a charge of −2. Methods can differ by half an eV or more on such a carrier, even on one structure.", "At a charge of −1 or above, the vacancy's holes can bond the anions around it in many ways. So further starting structures brought those anions together, or moved one towards the empty site. The most promising new structures, if any, were also relaxed in r²SCAN+rVV10, and count where it finds them clearly lower. A still lower one isn't ruled out. Much of the conduction-band bottom lies on La, whose 4f levels r²SCAN+rVV10 misplaces, so the defect's levels are less sure than usual.", "At a charge of +1 it has in effect become Se on Ga's site beside a vacancy of Se. No barrier to that change was calculated, so a plain vacancy may persist, with other levels. Only the nearest neighbours are listed, so longer bonds may be left out.", "The study in r²SCAN has these doubts, which the hybrid hasn't tested. With the Fermi level at the conduction-band bottom, Zn on Ga's site and a distant vacancy of Zn together cost 2.0 eV less, so there this vacancy may turn into such a pair.", "HSE06 often makes so wide a gap too narrow, by a few tenths of an eV or, in the widest, by over 2 eV, so levels may lie further from one edge or both than is given, and one just inside the true gap may be missed."]}, "run_times": {"this_property": ["Our DFT code, r²SCAN single point (24 atoms, 36 k-points): 31 s on 4 vCPUs (AMD EPYC).", "Our DFT code, r²SCAN single point (24 atoms, 96 k-points): 16 s on 16 vCPUs (AMD EPYC).", "Our DFT code, r²SCAN single point with band energies, 2 runs (24 atoms, 36 k-points): 29 s (bands at 37 k-points) and 53 s (bands at 55 k-points) on 16 vCPUs (AMD EPYC).", "Our DFT code, r²SCAN single point with band energies, 2 runs (24 atoms): 40 s (36 k-points, bands at 6 k-points) and 63 s (45 k-points, bands at 4 k-points) on 4 vCPUs.", "Our DFT code, HSE06 single point with band energies (24 atoms, 36 k-points, bands at 3 k-points): 8.3 min on 32 vCPUs (Intel Xeon).", "Our DFT code, r²SCAN DFPT Γ-point phonons, permittivity and Born charges with their ground state (24 atoms, 45 k-points, further k-points of its own for the field's response): 7.8 min on 16 vCPUs (Intel Xeon).", "pydefect, finite-size charge corrections, 61 runs: 2 to 6 s each on 4 vCPUs, summing to 2.7 min.", "Its runs, timed or not, include those on the perfect crystal, and the semilocal search for the defect's structures."]}}